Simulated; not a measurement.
{"formula": "Na3Np2MoN6", "space_group": "C2/m", "property": "band gap", "method": {"name": "HSE06, without phonons or spin–orbit coupling", "program": "dft", "known_error": "We have no test on such magnets, and in our tests on four magnetic dioxides of actinides HSE06 missed the measured gap by 0.3 eV on average."}, "notes": ["Whether the gap is direct is judged in the zone of the magnetic cell, which is twice as large as the crystal's primitive cell and folds its bands.", "Spin–orbit coupling, which is left out, splits the 5f bands of neptunium, and may change this gap markedly.", "HSE06 with spin–orbit coupling isn't set up here for magnets.", "The remaining notes are on the crystal's structure and ground state.", "A partly filled 5f shell has several states in r²SCAN, and a calculation can end in one that is up to 0.1 eV per atom above the lowest, with another gap and another ranking of the magnetic orders.", "The ground state's moments on neptunium are the spins alone, without the orbital moments that spin–orbit coupling brings. The real moments on neptunium, and their order, may be quite different, or they may vanish.", "r²SCAN puts the filled 5f levels of neptunium too high and the empty ones too low, so the real gap may be much wider than r²SCAN's.", "The ground state's two gaps alone don't show whether spin–orbit coupling has inverted the bands.", "r²SCAN can choose the wrong magnetic order, or give one to a crystal that really has none."], "caution": "Some of these results are doubtful; see the notes after them.", "structure": {"cell": {"a": 5.744, "b": 9.954, "c": 5.934, "beta": 108.61}, "sites": [["Na", "2a", 0, 0, 0], ["Na", "4g", 0, 0.3411, 0], ["Np", "4h", 0, 0.1669, 0.5], ["Mo", "2d", 0, 0.5, 0.5], ["N", "4i", 0.2383, 0, 0.6896], ["N", "8j", 0.2246, 0.3382, 0.6902]], "relaxed_in": "r²SCAN", "starting_structure": "a calculated one from the Alexandria database"}, "values": {"band_gap_eV": 0.17, "gap_type": "direct", "least_direct_gap_eV": 0.17, "band_gap_with_spin_orbit_eV": null}, "ground_state": {"method": "r²SCAN", "program": "dft", "energy_above_hull_meV_per_atom": 50, "band_gap_eV": 0.14, "band_gap_with_spin_orbit_eV": 0.17, "magnetic_order": "antiferromagnetic", "kind_of_order_is_decided_in_this_method": false}, "notes_on_the_results": {"notes": ["HSE06 can hold up moments and open a false gap in a compound of a 4d or 5d metal that is really a metal, as many ruthenates and molybdates are.", "The remaining notes are on the crystal's structure and ground state.", "The magnetic order is undecided, since the lowest states are too close to rank with confidence.", "The gap depends on the order: in r²SCAN and on the same k-points, another state, with a net moment of 5.0 μB per formula unit, has a gap that is 0.07 eV narrower."]}, "run_times": {"this_property": ["HSE06 single point with band energies, 4 runs (24 atoms, 30 k-points, spin-polarised): from 12 min (bands at 10 k-points) to 15 min (bands at 7 k-points) on 16 vCPUs (Intel Xeon), summing to 56 min.", "PBEsol+U single point, 6 runs (24 atoms, 12 k-points, spin-polarised): 46 s to 5.1 min each on 4 vCPUs (Intel Xeon), summing to 14 min.", "PBEsol+U search for the lowest filling of the orbitals (24 atoms, 12 k-points, spin-polarised, light settings): 1.9 min on 4 vCPUs (Intel Xeon).", "Together these used 16 vCPU-hours."]}}